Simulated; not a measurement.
{"property": "core-level binding energies and their shifts (XPS)", "surface": "bare InP(110)", "species": "MoO2Cl2 (dichlorodioxomolybdenum), adsorbed whole. Its Mo is bonded to 1 P of the surface; 2 of its O are each bonded to 1 In of the surface.", "structure_from": "r²SCAN+rVV10 in our DFT code relaxed it, after a search with a learned potential. It's the lowest structure found in which the adsorbate stays whole, and its reactions, which may lead lower, weren't searched for. In that functional it lies at -1.60 eV from the clean slab and the free adsorbate.", "series": ["Core levels after adsorption of compounds of Mo on bare InP(110), changing the ligands", "Core levels after adsorption of MoO2Cl2 on the bare (110) faces of zinc-blende semiconductors, changing the compound"], "slab": "The slab was cut from the bulk crystal, with 5 atomic layers and a bare, relaxed back. The lowest 2 are held. Here its cell has 30 In, 30 P, Mo, 2 O and 2 Cl in all, on 1.47 nm², which makes 0.68 of the added species per nm².", "definition": "A binding energy is the energy that takes one electron out of that atom's core shell, with the other electrons relaxed and the nuclei held, as in the main line of an X-ray photoelectron spectrum (XPS). It counts from the clean face's vacuum level, with the substrate's own lines held where they are on the clean face, as spectra are aligned in practice. A measured spectrum counts from the sample's Fermi level, and so lies several eV lower, so it's the distances between the lines here, the substrate's included, that compare with one. A shift is this line less the other, so that a positive one is a higher binding energy. Its initial-state part is the change in the depth of the shell's Kohn–Sham level without a hole, and its final-state part is the rest, which is negative where the hole is better screened. Satellites, multiplets and vibrations are left out.", "method": "Plane-wave PAW DFT in VASP 6.6.1, in r²SCAN, HSE06 and PBEsol, all on that one structure, with a cutoff of 450 eV, real-space projectors, Gaussian smearing of 0.05 eV, a shifted 2×2 mesh, and the Coulomb kernel cut off across the vacuum. The PAW files are In_d, P_GW, Mo_sv, O and Cl_GW. Each energy is the difference of two self-consistent total energies, with and without the hole (ΔSCF). The hole is spherical and has no spin, and the rest of the core is frozen. The runs have no spin. The electron leaves the slab. Our own classical correction turns the thin slab, with a hole in every cell, into a thick solid with one hole. It treats the hole as a charge in a layered dielectric (after Komsa and Pasquarello, Phys. Rev. Lett. 110, 095505, 2013), whose permittivity is the slab's own answer to a field in r²SCAN. With a hole the bands' fillings are held, with few or no empty bands, so VASP's warnings of too few bands and of their order are expected. The energy is minimised until a step gains under 3 meV, or for at most 16 steps (twice, if those still gain over 30), in PBEsol from the ground state's orbitals, and then in each other functional from the last one's. That aims at the state which grows out of the ground state, though where the hole pulls an empty level down, electrons can drift into it. HSE06 took one point of that mesh, plus r²SCAN's change from there to the whole mesh. Charges are Bader's, from critic2, and count the hole's own. They're only a rough guide to a shift, since a hole makes its atom's basin swell, and the border between two atoms of one element moves easily. So a species' gain of Bader electrons overstates what the hole draws from the slab, most of all where its atom is bonded to the surface. A bond here is a distance within about 0.4 Å of the sum of two covalent radii.", "scale": "", "known_errors": "Our lab check was on bare and ended faces of Si, Ge, diamond and SiC, small organic molecules on Si and Ge, and bare III–V faces. r²SCAN missed 31 measured shifts between two lines of one element in one sample by 0.12 eV on average, or 25% of their mean size (HSE06 by 0.12 eV and PBEsol by 0.14 eV), and by 0.6 at most, and had the right sign in 24 of the 25 of 0.2 eV or more. It missed 6 distances between lines of unlike elements by 0.17 eV on average, or 0.06% (HSE06 by 0.16 eV and PBEsol by 0.24 eV), and by 0.3 at most. In a change of those from one species or surface to another it missed by 0.23 eV, or 25% of the changes' mean size. That met our own marks. It had no case like this one, with such a species on this sort of substrate, so these values' errors may be larger. A transition metal's own line in a compound is less sure: r²SCAN missed 6 measured shifts of Ti, Cr, Fe and Co between gases by 0.45 eV on average, or 18% (HSE06 by 0.30 eV). The scale of Mo and In is set in a metallic crystal, and carries over to other materials less well. On such scales r²SCAN's binding energies of gases were off from measurements by -0.1 to +0.1 eV for Sn, -1.2 to -0.3 eV for Ti, -1.1 to -0.3 eV for Cr, +0.3 to +0.4 eV for Fe and +0.2 to +0.9 eV for Co (at most 0.3%), and no other element was tested. A distance between such a line and another element's has that error too, and shifts between like compounds should be surer. On the molecules by which we chose the PAW files, r²SCAN's shifts differed on average from those of all-electron PySCF, whose whole core relaxes, by 0.17 eV for Mo (3%; 4 molecules; 0.04 eV in the final-state part alone), 0.03 eV for O (2%; 8 molecules; 0.05 eV in the final-state part alone), 0.09 eV for Cl (3%; 7 molecules; 0.03 eV in the final-state part alone), 0.04 eV for In (2%; 3 molecules; 0.08 eV in the final-state part alone) and 0.25 eV for P (7%; 6 molecules; 0.10 eV in the final-state part alone). In tests on a few insulators and semiconductors, a line moved by 0.03 eV on average and 0.16 at most with the holes twice as far apart, at the same coverage (21 holes, in PBEsol); by 0.03 eV on average and 0.10 at most with a thicker slab (9 holes, in PBEsol); by 0.01 eV on average and 0.08 at most with a finer k-mesh (15 holes, in PBEsol); by 0.03 eV on average and 0.13 at most with a cutoff of 600 eV and exact projectors (9 holes, in r²SCAN). Between our thin slabs of one compound, the distance of the substrate's own lines from each other varies by up to about 0.4 eV (0.7 in SrTiO₃). No shift of a surface species from a free molecule was checked against measurements, and such a one also has the error of the face's vacuum level. The lines are for this coverage, and include the field of the species in the other cells. In three PBEsol tests outside metals, a quarter of the coverage moved a line by 0.14 to 0.37 eV, or 14 to 27% of the species' change to the vacuum level. A line also depends on its structure: bonds 0.02 Å shorter moved one molecule's Hf 4f by 0.22 eV.", "substrate": {"about": "Its own lines are of a hole on one atom near the clean slab's middle, which is only 4 Å under its outermost atoms, moved by their initial-state shifts to the mean of that element's atoms there.", "binding_energy_eV": {"In 3d5/2": {"r²SCAN": 449.21, "HSE06": 449.18, "PBEsol": 449.12}, "P 2p3/2": {"r²SCAN": 133.32, "HSE06": 133.34, "PBEsol": 133.51}}, "electronic_permittivity_in_the_slab's_middle_in_r²SCAN": 10.2, "change_of_the_vacuum_level_from_the_clean_face's_in_r²SCAN_eV": 0.44}, "lines": [{"line": "Mo 3d5/2", "atom": "Mo1", "which_is": "Mo in MoO2Cl2, bonded to 2 O and 2 Cl, and to P of the surface", "atoms_like_it_with_itself": 1, "bond_lengths_ang": {"O": [1.72, 1.74], "Cl": [2.28, 2.42], "surface P": [2.56]}, "height_over_the_clean_face's_outermost_heavy_atom_ang": 1.5, "doubt": "Its energy was slow to settle, probably as electrons drifted into a level that the hole pulls down. So every functional's value may include some or all of that transfer, and a measured line may be split, or lie higher. The functionals differ by over 1 eV, which is far more than usual.", "binding_energy_eV": {"r²SCAN": 236.31, "HSE06": 237.03, "PBEsol": 235.87}, "shifts": [{"from": "free MoO2Cl2's Mo bonded to 2 O and 2 Cl", "eV": {"r²SCAN": -3.3, "HSE06": -3.24, "PBEsol": -3.27}, "initial-state_part_in_r²SCAN_eV": -0.11, "final-state_part_in_r²SCAN_eV": -3.19}], "in_r²SCAN": {"bader_charge_without_and_with_the_hole_e": [2.31, 1.89], "species'_gain_of_bader_electrons_with_the_hole": 0.83, "correction_for_the_hole's_images_already_included_eV": 2.05}}, {"line": "O 1s", "atom": "O2", "which_is": "O in MoO2Cl2, bonded to Mo, and to In of the surface", "atoms_like_it_with_itself": 2, "bond_lengths_ang": {"Mo": [1.74], "surface In": [2.42]}, "height_over_the_clean_face's_outermost_heavy_atom_ang": 0.8, "rerun": "So r²SCAN and HSE06 were run again from r²SCAN's own ground state, which stops sooner, with less of that transfer, and those are the values here. Where a transfer is real, the first value may be the better one. PBEsol's correction for the images takes the new dipole too. At first r²SCAN gave 535.64 eV.", "doubt": "Its energy was slow to settle, probably as electrons drifted into a level that the hole pulls down. So every functional's value may include some or all of that transfer, and a measured line may be split, or lie higher. ", "binding_energy_eV": {"r²SCAN": 535.79, "HSE06": 535.8, "PBEsol": 535.81}, "shifts": [{"from": "free MoO2Cl2's O bonded to Mo", "eV": {"r²SCAN": -2.61, "HSE06": -2.64, "PBEsol": -2.66}, "initial-state_part_in_r²SCAN_eV": -0.21, "final-state_part_in_r²SCAN_eV": -2.4}], "in_r²SCAN": {"bader_charge_without_and_with_the_hole_e": [-0.92, -0.64], "species'_gain_of_bader_electrons_with_the_hole": 0.51, "range_of_the_like_atoms'_initial-state_shifts_from_this_one_eV": [0.0, 0.3], "correction_for_the_hole's_images_already_included_eV": 2.18}}, {"line": "Cl 2p3/2", "atom": "Cl3", "which_is": "Cl in MoO2Cl2, bonded to Mo", "atoms_like_it_with_itself": 1, "bond_lengths_ang": {"Mo": [2.42]}, "height_over_the_clean_face's_outermost_heavy_atom_ang": 2.5, "doubt": "Its energy was slow to settle, probably as electrons drifted into a level that the hole pulls down. So every functional's value may include some or all of that transfer, and a measured line may be split, or lie higher. ", "binding_energy_eV": {"r²SCAN": 203.09, "HSE06": 203.13, "PBEsol": 203.11}, "shifts": [{"from": "free MoO2Cl2's Cl bonded to Mo", "eV": {"r²SCAN": -3.46, "HSE06": -3.46, "PBEsol": -3.46}, "initial-state_part_in_r²SCAN_eV": -1.46, "final-state_part_in_r²SCAN_eV": -2.0}], "in_r²SCAN": {"bader_charge_without_and_with_the_hole_e": [-0.59, 0.04], "species'_gain_of_bader_electrons_with_the_hole": 0.32, "correction_for_the_hole's_images_already_included_eV": 2.34}}, {"line": "Cl 2p3/2", "atom": "Cl4", "which_is": "Cl in MoO2Cl2, bonded to Mo", "atoms_like_it_with_itself": 1, "bond_lengths_ang": {"Mo": [2.28]}, "height_over_the_clean_face's_outermost_heavy_atom_ang": 3.7, "doubt": "Its energy was slow to settle, probably as electrons drifted into a level that the hole pulls down. So every functional's value may include some or all of that transfer, and a measured line may be split, or lie higher. ", "binding_energy_eV": {"r²SCAN": 203.6, "HSE06": 203.65, "PBEsol": 203.6}, "shifts": [{"from": "free MoO2Cl2's Cl bonded to Mo", "eV": {"r²SCAN": -2.94, "HSE06": -2.94, "PBEsol": -2.97}, "initial-state_part_in_r²SCAN_eV": -0.99, "final-state_part_in_r²SCAN_eV": -1.95}], "in_r²SCAN": {"bader_charge_without_and_with_the_hole_e": [-0.46, 0.11], "species'_gain_of_bader_electrons_with_the_hole": 0.47, "correction_for_the_hole's_images_already_included_eV": 2.46}}, {"line": "In 3d5/2", "atom": "In5", "which_is": "surface In bonded to 3 P, and to O of the species", "atoms_like_it_with_itself": 2, "bond_lengths_ang": {"P": [2.52, 2.54, 2.54], "species O": [2.36]}, "height_over_the_clean_face's_outermost_heavy_atom_ang": -0.5, "binding_energy_eV": {"r²SCAN": 449.28, "HSE06": 449.25, "PBEsol": 449.17}, "shifts": [{"from": "the substrate's own line", "eV": {"r²SCAN": 0.06, "HSE06": 0.07, "PBEsol": 0.05}, "initial-state_part_in_r²SCAN_eV": -0.16, "final-state_part_in_r²SCAN_eV": 0.22}], "in_r²SCAN": {"bader_charge_without_and_with_the_hole_e": [1.0, 1.17], "correction_for_the_hole's_images_already_included_eV": 2.04}}, {"line": "P 2p3/2", "atom": "P6", "which_is": "surface P bonded to 3 In, and to Mo of the species", "atoms_like_it_with_itself": 1, "bond_lengths_ang": {"In": [2.55, 2.56, 2.57], "species Mo": [2.56]}, "height_over_the_clean_face's_outermost_heavy_atom_ang": -0.3, "binding_energy_eV": {"r²SCAN": 133.74, "HSE06": 133.82, "PBEsol": 133.89}, "shifts": [{"from": "the substrate's own line", "eV": {"r²SCAN": 0.42, "HSE06": 0.48, "PBEsol": 0.38}, "initial-state_part_in_r²SCAN_eV": 0.33, "final-state_part_in_r²SCAN_eV": 0.09}], "in_r²SCAN": {"bader_charge_without_and_with_the_hole_e": [-0.84, -0.9], "correction_for_the_hole's_images_already_included_eV": 2.09}}], "agreement_of_the_functionals": {"shifts_whose_sign_they_agree_on": 5, "shifts_whose_sign_they_disagree_on": 0, "other_shifts_within_0.1_eV_of_zero_in_one_or_more": 1, "their_mean_span": "0.04 eV, or 2% of the shifts' mean size"}, "clean_face's_top_atoms'_binding_energies_in_r²SCAN_eV": ["P bonded to 3 In, 0.0 Å deep: 133.15", "In bonded to 3 P, 0.7 Å deep: 449.51"], "structure": {"about": "In Å, with z along the outward normal. The atoms with lines are numbered, and the rest of the species and the slab's nearest atoms follow.", "cell_ang": [[12.486, 0.0, 0.0], [0.0, 11.772, 0.0], [0.0, 0.0, 23.0]], "atoms": ["Mo1 0.00 0.00 0.00", "O2 -1.41 0.76 -0.66", "Cl3 0.99 -1.98 0.99", "Cl4 -0.43 0.55 2.17", "In5 1.88 2.73 -1.96", "P6 -0.20 -1.78 -1.82", "O 1.34 0.93 -0.53", "In -2.16 2.67 -1.95", "P -0.16 4.10 -1.44", "P 1.92 1.03 -3.85", "P 3.98 4.05 -1.43", "In 2.02 -3.00 -2.03", "In -2.44 -2.99 -2.15", "In -0.20 -0.36 -3.96", "P -2.29 1.04 -3.88"]}, "run_times": ["the ground state of a slab in VASP, in PBEsol and then r²SCAN, with its answer to a field (65 atoms): 1,014 s on 16 vCPUs (Intel Xeon).", "the ground state of a slab in VASP, in PBEsol and then r²SCAN and then HSE06 (65 atoms): 1,928 s on 16 vCPUs (Intel Xeon).", "a core hole of a slab in VASP, in PBEsol and then r²SCAN, 6 runs (65 atoms): 422 to 911 s each on 16 vCPUs (AMD EPYC).", "a core hole of a slab in VASP, in PBEsol and then r²SCAN and then HSE06, 6 runs (65 atoms): 936 to 1,770 s each on 16 vCPUs (AMD EPYC, Intel Xeon).", "a core hole of a slab in VASP, in r²SCAN (65 atoms): 517 s on 16 vCPUs (AMD EPYC).", "a core hole of a slab in VASP, in r²SCAN and then HSE06 (65 atoms): 2,221 s on 16 vCPUs (AMD EPYC)."]}